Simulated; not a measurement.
{"formula": "AgMg3(CO3)4", "space_group": "C2", "property": "magnetic ordering temperature, exchange couplings and magnons", "method": {"name": "r²SCAN fit to collinear orders' energies, with a classical Monte Carlo", "program": "The DFT code and UppASD 6.0.2", "known_error": "Our tests had too few crystals with such spins to give its error."}, "notes": ["These values belong to the calculated collinear order, which may well not be the real one, and another order would have others.", "The couplings are from the energies of collinear orders, with the relaxed crystal held. 14 runs were made, in cells of up to 80 atoms. The k-meshes have 24 to 60 points.", "The model leaves out anisotropy, which can hold a collinear order against a small gain.", "The Curie–Weiss temperature is much rougher than an ordering temperature, and can have the wrong sign where couplings compete.", "A coupling's neighbours are the number of such pairs that an atom of its first site has, on average.", "With the same couplings, quantum spins S would have mean-field and Curie–Weiss temperatures (S + 1)/S times as large as these classical ones.", "The remaining notes are on the crystal's structure and ground state.", "r²SCAN can choose the wrong magnetic order, or give one to a crystal that really has none."], "caution": "Some of these results are doubtful; see the notes after them.", "values": {"neel_temperature_K": null, "mean_field_temperature_K": null, "curie_weiss_temperature_K": 0.81, "model_keeps_the_order": false, "magnon_bandwidth_meV": null, "mean_spins_with_what_they_induce_μB": {"Ag": 1.0}, "chief_couplings": [{"pair": "Ag–Ag", "distance_Å": 6.07, "neighbours": 4, "spins": "parallel", "J_meV": 0.4}, {"pair": "Ag–Ag", "distance_Å": 6.07, "neighbours": 2, "spins": "opposed", "J_meV": -0.34}, {"pair": "Ag–Ag", "distance_Å": 7.5, "neighbours": 2, "spins": "parallel", "J_meV": -0.44}, {"pair": "Ag–Ag", "distance_Å": 7.54, "neighbours": 4, "spins": "opposed", "J_meV": 0.07}, {"pair": "Ag–Ag", "distance_Å": 7.72, "neighbours": 2, "spins": "opposed", "J_meV": -0.06}]}, "structure": {"cell": {"a": 7.504, "b": 9.54, "c": 6.069, "beta": 111.6}, "sites": [["Ag", "2a", 0, 0, 0], ["Mg", "2a", 0, 0.4223, 0], ["Mg", "4c", 0.227, 0.7393, 0.5423], ["C", "2b", 0, 0.0073, 0.5], ["C", "2b", 0, 0.4666, 0.5], ["C", "4c", 0.229, 0.697, 0.0447], ["O", "2b", 0, 0.6012, 0.5], ["O", "2b", 0, 0.8742, 0.5], ["O", "4c", 0.0676, 0.3993, 0.3648], ["O", "4c", 0.0816, 0.0755, 0.3805], ["O", "4c", 0.1783, 0.7609, 0.194], ["O", "4c", 0.2044, 0.2629, 0.0923], ["O", "4c", 0.2171, 0.561, 0.0286]], "relaxed_in": "r²SCAN", "starting_structure": "a calculated one from the Alexandria database"}, "ground_state": {"method": "r²SCAN", "program": "dft", "energy_above_hull_meV_per_atom": 22, "magnetic_order": "antiferromagnetic", "kind_of_order_is_decided_in_this_method": false}, "notes_on_the_results": {"notes": ["They are fitted to E = −Σ J e·e over pairs of unit vectors, so a positive J favours parallel spins. There are 5 couplings, out to 7.7 Å, which take in those of longer bonds. The fit misses the energies by 0.04 meV per spin, where those energies span 2.5 meV per spin. So large a misfit could hide weak couplings that matter, so the results are rough. Divalent silver is like divalent copper, for which KCuF₃ came out over four times too warm, and it has hardly been tested here.", "All of one atom's couplings add up to: Ag +1.23 meV. In such a sum each counts as positive where it favours this order. In the model, parallel spins lie 0.51 meV per spin above this order, with the structure held.", "Cooled in UppASD, the model ends in a spiral or canted state, 0.25 meV per spin below this order. That gain is 28.7% of the cooled state's energy. In that state the Ag–Ag pairs at 6.07 Å that are parallel in this order have a mean cosine of +0.42, and the Ag–Ag pairs at 7.50 Å that are parallel in this order have a mean cosine of −0.65.", "In a classical Monte Carlo (UppASD) the cooled state orders at 3.6 K, against 6.6 K in mean field. Since that state isn't the collinear order that was calculated, neither of its temperatures is given as a value.", "The remaining notes are on the crystal's structure and ground state.", "The crystal's relaxation began in space group R32 with 20 atoms in the primitive cell, and didn't keep that symmetry.", "The magnetic order is undecided, since the states that were compared may fill their orbitals differently.", "Against the structure on which the magnetic orders were first compared, the lowest one's relaxation shifts atoms by up to 0.26 Å.", "Without a U, the gap in r²SCAN of a compound with moments on an open d shell can be several times too narrow."]}, "run_times": {"this_property": ["r²SCAN single point, 14 runs (spin-polarised): from 32 s (40 atoms, 60 k-points) to 92 s (80 atoms, 30 k-points) on 16 vCPUs (AMD EPYC), summing to 15 min.", "UppASD, classical Heisenberg Monte Carlo temperature scan with the model's ground state (2 spins and 14 couplings per cell, supercells of some thousands of spins): 28 s on 16 vCPUs (Intel Xeon).", "Together these used 4.0 vCPU-hours."]}}